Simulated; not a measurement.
{"formula": "TlSn2MoF8", "space_group": "P-1", "property": "band gap", "method": {"name": "HSE06, without phonons or spin–orbit coupling", "program": "dft", "known_error": "In our one test on a magnet of a 4d or 5d metal HSE06's gap was about 2 eV wider than the measured one, and in 44 magnetic insulators of 3d metals it missed by 0.7 eV on average."}, "notes": ["The least direct gap is taken within one spin.", "Spin–orbit coupling, which is left out, may narrow this gap.", "In our tests on 202 insulators with thallium, it took 0.15 eV off the gap in the median, and up to 1.0.", "Excitations within a partly filled d shell can absorb light far below this gap.", "An atomic sphere holds only a third to three quarters of a 4d or 5d ion's spin.", "Coordinates of k are in the reciprocal axes of the conventional cell.", "The remaining notes are on the crystal's structure and ground state.", "The gap in r²SCAN+U may be too narrow, but a U on Mo or W can also open a gap in a crystal that is really a metal.", "r²SCAN+U can choose the wrong magnetic order, or give one to a crystal that really has none."], "caution": "The crystal's structure or ground state is in some doubt; see the notes after the results.", "values": {"band_gap_eV": 2.69, "gap_type": "indirect", "valence_top_at": "Γ", "conduction_bottom_at": "zone-boundary point k = (0.5, 0.5, 0.5)", "least_direct_gap_eV": 2.81, "least_direct_gap_at": "zone-boundary point k = (0.5, 0.5, 0.5)", "band_gap_with_spin_orbit_eV": null, "sizes_of_the_largest_moments_within_atomic_spheres_μB": {"Mo": 1.76}}, "structure": {"cell": {"a": 4.871, "b": 5.176, "c": 8.215, "alpha": 81.47, "beta": 87, "gamma": 90.55}, "sites": [["Tl", "1a", 0, 0, 0], ["Sn", "2i", 0.4649, 0.4608, 0.746], ["Mo", "1b", 0, 0, 0.5], ["F", "2i", 0.1963, 0.8214, 0.3191], ["F", "2i", 0.2523, 0.8509, 0.6862], ["F", "2i", 0.2766, 0.319, 0.449], ["F", "2i", 0.2609, 0.4085, 0.105]], "relaxed_in": "r²SCAN+U (U = 2.7 eV on Mo)", "starting_structure": "a calculated one from the Alexandria database"}, "ground_state": {"method": "r²SCAN+U", "program": "dft", "energy_above_hull_meV_per_atom": 27, "band_gap_eV": 2.66, "band_gap_with_spin_orbit_eV": 2.53, "magnetic_order": "ferromagnetic", "kind_of_order_is_decided_in_this_method": false}, "notes_on_the_results": {"notes": ["Both edges belong to the majority spin.", "HSE06 with spin–orbit coupling isn't set up here for magnets. The change that the coupling makes in r²SCAN+U would leave a gap of 2.56 eV, but what it does to this partly filled shell there needn't hold in HSE06.", "The remaining notes are on the crystal's structure and ground state.", "The crystal's relaxation moved far from the starting structure.", "The magnetic order is undecided, since the lowest states are too close to rank with confidence.", "The gap depends on the order: in r²SCAN+U and on the same k-points, another state, with opposed spins and no net moment, has a gap that is 0.20 eV wider."]}, "run_times": {"this_property": ["HSE06 single point with band energies (12 atoms, 36 k-points, bands at 6 k-points, spin-polarised): 53 s on 16 vCPUs (Intel Xeon).", "PBEsol+U single point (12 atoms, 18 k-points, spin-polarised): 13 s on 4 vCPUs (Intel Xeon).", "HSE06 single point (12 atoms, 36 k-points, spin-polarised): 24 s on 16 vCPUs (Intel Xeon).", "Together these used 21 vCPU-minutes."]}}